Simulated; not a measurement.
{"material": "amorphous Hf₀.₅Sc₀.₅O₁.₅N₀.₁₇ on monolayer MoTe₂", "family": "amorphous insulators on monolayer channels", "design": {"channel": "MoTe2", "host": "Hf", "guest": "Sc", "share": 0.5, "nitrogen": 0.1}, "what": "one periodic stack of amorphous Hf₀.₅Sc₀.₅O₁.₅N₀.₁₇ and monolayer MoTe₂, with two interfaces", "formula": "Hf27Mo12Sc27H8N9O85Te24", "method": "A stack is periodic, with one perfect trigonal prismatic sheet of 12 formula units between the two faces of a film of the insulator. The film was melted and quenched alone by the learned potential PET-MAD, with every mass set to 25 u, and four hydrogens on each face, which extra anions balance (two H₂O in an oxide). Restraints kept it within 21 Å, the anions apart, and each hydrogen on an anion near its face. That potential, with D3's dispersion, laid the sheet on the film and set the stack's height. Then r²SCAN+rVV10 relaxed its atoms for up to about eight steps at Γ, and r²SCAN at one other k-point lined up the sheet and the film's middle by the potentials at their atoms. The insulator's edges are medians over 6 cells of the glass alone, which PET-MAD quenched and r²SCAN relaxed. They are from PBE0 with 1/ε∞ of exact exchange, in one snapshot of PET-MAD's zero-point and 300 K vibrations. The sheet is cut from the 2H crystal, as r²SCAN+rVV10 relaxes that. Its edges are the free sheet's in HSE06, each moved as spin–orbit coupling moves r²SCAN's. The code is our DFT code, but for the crystal, the spin–orbit shifts and the glass's ε∞, which are VASP's.", "check_against_measurements": {"summary": "This method failed its check, against 20 barriers for holes by photoemission on MoS₂ and WS₂ of one or more layers. A change of insulator was 1.31 eV off (root mean square), where 0.5 was allowed and predicting no change gives 1.28. The values were 1.0 eV off, and the worst, one each of TiO₂ and ZnO, 2.5 eV. Three changes of channel on silica were 0.95 eV off, against 0.57. Six conduction edges by internal photoemission were from 0.4 eV too low to 1.4 eV too high. These figures are from before hydrogen was tethered to the anions in the melt. The channel's gap, which the barrier for electrons subtracts, is unchecked, as are the density, the permittivity and the bonds.", "properties": {}}, "caveats": ["The barriers rest on the dipoles of the film's faces, which the potential and the assumed amount of hydrogen set, and the standard errors leave that out. The potential feels no long-range field, and nothing keeps a film unpolarised. So a stack's barriers are for the film's middle, between faces whose own can differ by 2 eV. An insulator that is grown on a sheet may meet it quite differently, and its screening of the sheet's gap isn't included.", "A stack has a gap if r²SCAN gives it over 0.3 eV at its one k-point. The others are averaged in, and the mean is unsound if they are the majority.", "By our own rule, a cell is partly crystallised if its cations' strongest Bragg peak is over half a perfect crystal's. Glassy ones have 0.15 to 0.4 of it, and some lie between.", "The hybrid's gaps of these glasses can miss those of real films by about 2 eV either way. Silica's is 9.9 eV against a measured 8.9 (Afanas'ev and Stesmans, 2000).", "The quick quench leaves defects in some films, such as molecules of water, or silicon with under four anions."], "this_stack": {"electron_barrier_ev": 2.006, "hole_barrier_ev": 1.678, "r2scan_gap_at_one_k_point_ev": 1.522}, "mean_of_all_stacks": {"electron_barrier_ev": 1.89, "hole_barrier_ev": 1.794, "percent_with_a_gap": 100.0}, "partly_crystallised": false, "strongest_bragg_peak_of_the_cations": 0.172, "closest_pair_across_without_hydrogen": {"atoms": "Te–O", "angstrom": 3.03}, "hydrogens_on_no_anion": 0, "oxygens_with_two_or_more_hydrogens": 1, "quench_ps": 14.1, "structure_from_learned_potential": {"lattice_angstrom": [[12.271, 0.0, 0.0], [-6.135, 10.627, 0.0], [0.0, 0.0, 26.374]], "sites_fractional": [["Mo", 0.1664, 0.6658, 0.0648], ["Te", 0.8316, 0.3315, 0.9981], ["Te", 0.8326, 0.333, 0.1333], ["Mo", 0.3324, 0.0, 0.0644], ["Te", 0.9994, 0.6655, 0.9968], ["Te", 0.0004, 0.667, 0.1328], ["Mo", 0.1665, 0.1672, 0.0651], ["Te", 0.8326, 0.833, 0.9965], ["Te", 0.8338, 0.8337, 0.1328], ["Mo", 0.3346, 0.5, 0.0662], ["Te", 1.0, 0.1674, 0.9966], ["Te", 0.9997, 0.1664, 0.1331], ["Mo", 0.4993, 0.8329, 0.065], ["Te", 0.1695, 0.4991, 0.9983], ["Te", 0.1668, 0.5002, 0.1335], ["Mo", 0.4999, 0.3335, 0.0657], ["Te", 0.1656, 0.0002, 0.9964], ["Te", 0.1661, 0.9997, 0.1325], ["Mo", 0.667, 0.667, 0.0653], ["Te", 0.3339, 0.3339, 0.9974], ["Te", 0.3329, 0.3326, 0.134], ["Mo", 0.8335, 0.0002, 0.0648], ["Te", 0.4996, 0.6658, 0.9973], ["Te", 0.5009, 0.6677, 0.1335], ["Mo", 0.6651, 0.1658, 0.0655], ["Te", 0.3328, 0.8325, 0.9967], ["Te", 0.3316, 0.8334, 0.1321], ["Mo", 0.833, 0.5001, 0.0655], ["Te", 0.4999, 0.1672, 0.997], ["Te", 0.4982, 0.1654, 0.1332], ["Mo", 0.9995, 0.8332, 0.0645], ["Te", 0.6664, 0.4996, 0.9974], ["Te", 0.667, 0.5005, 0.1339], ["Mo", 0.0001, 0.3333, 0.0655], ["Te", 0.6661, 0.9998, 0.9969], ["Te", 0.6665, 0.9997, 0.1328], ["O", 0.2088, 0.7828, 0.2986], ["Sc", 0.9751, 0.8146, 0.6447], ["O", 0.2624, 0.9118, 0.8147], ["O", 0.6606, 0.1041, 0.3372], ["O", 0.7381, 0.0439, 0.4384], ["Sc", 0.0234, 0.9183, 0.4083], ["O", 0.0873, 0.9941, 0.4807], ["Hf", 0.9235, 0.189, 0.799], ["Hf", 0.052, 0.5435, 0.6288], ["O", 0.4079, 0.4405, 0.8135], ["N", 0.3486, 0.7169, 0.5357], ["O", 0.4198, 0.1382, 0.639], ["O", 0.7795, 0.5666, 0.3866], ["O", 0.9797, 0.1798, 0.617], ["O", 0.6922, 0.8421, 0.7135], ["O", 0.4209, 0.4919, 0.5219], ["O", 0.807, 0.2, 0.5452], ["O", 0.4085, 0.8418, 0.3526], ["Sc", 0.6114, 0.4202, 0.5424], ["Hf", 0.935, 0.6561, 0.7654], ["Sc", 0.7138, 0.0015, 0.5748], ["O", 0.236, 0.6923, 0.6419], ["Sc", 0.4365, 0.6478, 0.4859], ["Hf", 0.7444, 0.3, 0.7482], ["O", 0.8688, 0.0141, 0.7667], ["O", 0.9151, 0.6352, 0.2649], ["O", 0.0827, 0.4863, 0.7019], ["Hf", 0.4419, 0.2984, 0.6703], ["Hf", 0.1511, 0.1751, 0.5002], ["O", 0.8473, 0.8062, 0.4405], ["Hf", 0.7359, 0.6099, 0.4563], ["O", 0.3437, 0.7032, 0.7439], ["Hf", 0.8314, 0.2078, 0.469], ["O", 0.8816, 0.452, 0.3288], ["Sc", 0.1291, 0.3918, 0.431], ["O", 0.1153, 0.7424, 0.7261], ["Sc", 0.2327, 0.8172, 0.3791], ["O", 0.4622, 0.3573, 0.5906], ["Hf", 0.4417, 0.7803, 0.6025], ["N", 0.6645, 0.8492, 0.3696], ["Sc", 0.1173, 0.1442, 0.6306], ["O", 0.0476, 0.494, 0.4448], ["Hf", 0.0275, 0.0116, 0.7386], ["O", 0.5922, 0.4245, 0.4661], ["O", 0.4434, 0.4727, 0.3872], ["O", 0.1722, 0.4351, 0.6257], ["O", 0.1872, 0.0951, 0.5692], ["O", 0.9881, 0.9807, 0.6629], ["Sc", 0.5547, 0.6577, 0.3591], ["N", 0.7239, 0.6166, 0.5348], ["O", 0.0946, 0.1998, 0.7158], ["Sc", 0.7627, 0.5392, 0.3147], ["Hf", 0.1665, 0.6256, 0.497], ["O", 0.1618, 0.1054, 0.7944], ["O", 0.633, 0.8182, 0.6107], ["O", 0.8119, 0.8489, 0.8495], ["Sc", 0.7422, 0.0305, 0.7078], ["Sc", 0.5681, 0.4608, 0.7721], ["O", 0.2726, 0.5469, 0.4572], ["Sc", 0.203, 0.2238, 0.3669], ["O", 0.3282, 0.9947, 0.5178], ["O", 0.8744, 0.2137, 0.7253], ["Sc", 0.7306, 0.2807, 0.3482], ["O", 0.4666, 0.8364, 0.2357], ["O", 0.5563, 0.6298, 0.7498], ["O", 0.0949, 0.738, 0.5222], ["Hf", 0.602, 0.6728, 0.6748], ["O", 0.3449, 0.2154, 0.4936], ["Hf", 0.7163, 0.8615, 0.4456], ["O", 0.9216, 0.818, 0.7484], ["N", 0.9474, 0.8186, 0.5704], ["O", 0.3831, 0.2521, 0.7439], ["Sc", 0.9163, 0.5174, 0.4099], ["N", 0.0533, 0.5029, 0.5541], ["Sc", 0.7654, 0.7765, 0.5685], ["O", 0.9497, 0.6299, 0.6339], ["O", 0.2683, 0.7815, 0.4498], ["O", 0.4016, 0.6214, 0.317], ["O", 0.878, 0.3298, 0.8049], ["O", 0.0531, 0.0682, 0.3757], ["N", 0.0086, 0.2465, 0.4854], ["Hf", 0.3974, 0.5967, 0.795], ["O", 0.6652, 0.2965, 0.6725], ["Hf", 0.3406, 0.4365, 0.5928], ["O", 0.248, 0.5958, 0.8306], ["O", 0.479, 0.0269, 0.4326], ["O", 0.8747, 0.5708, 0.476], ["Sc", 0.5322, 0.0805, 0.6766], ["Hf", 0.4766, 0.3756, 0.335], ["O", 0.0968, 0.3216, 0.8127], ["Hf", 0.125, 0.9069, 0.5432], ["Hf", 0.0184, 0.3191, 0.5633], ["Sc", 0.4182, 0.3883, 0.4556], ["O", 0.8394, 0.1038, 0.8626], ["O", 0.2095, 0.959, 0.3994], ["Sc", 0.0503, 0.6101, 0.3024], ["O", 0.8854, 0.8333, 0.3368], ["Hf", 0.7404, 0.7812, 0.7828], ["O", 0.749, 0.6173, 0.7881], ["Hf", 0.2726, 0.5718, 0.6886], ["N", 0.4256, 0.608, 0.6379], ["O", 0.5282, 0.8346, 0.4564], ["O", 0.0093, 0.4484, 0.9041], ["Hf", 0.7526, 0.5074, 0.6601], ["Sc", 0.2524, 0.4553, 0.3028], ["O", 0.6234, 0.3481, 0.3198], ["O", 0.8011, 0.3131, 0.4196], ["Sc", 0.2438, 0.2983, 0.7744], ["O", 0.6423, 0.1049, 0.7396], ["Hf", 0.0557, 0.4735, 0.8328], ["O", 0.1734, 0.9799, 0.7152], ["O", 0.5647, 0.749, 0.8249], ["O", 0.5429, 0.9465, 0.5547], ["O", 0.2872, 0.3002, 0.6503], ["O", 0.2908, 0.4627, 0.7388], ["O", 0.1815, 0.3021, 0.5563], ["Hf", 0.5822, 0.959, 0.3819], ["Hf", 0.2527, 0.8635, 0.6772], ["O", 0.5826, 0.2357, 0.5518], ["O", 0.7682, 0.6907, 0.6469], ["O", 0.3839, 0.2328, 0.3875], ["O", 0.1823, 0.5621, 0.2772], ["N", 0.5832, 0.4786, 0.6873], ["O", 0.6067, 0.5576, 0.3122], ["Sc", 0.2194, 0.7421, 0.7919], ["O", 0.3864, 0.9975, 0.7249], ["O", 0.6279, 0.335, 0.7819], ["O", 0.2232, 0.2886, 0.4396], ["Sc", 0.3976, 0.156, 0.5625], ["O", 0.3131, 0.3228, 0.3001], ["Hf", 0.347, 0.7431, 0.2883], ["Sc", 0.3564, 0.0918, 0.4385], ["N", 0.0331, 0.621, 0.8157], ["O", 0.4276, 0.905, 0.6469], ["Hf", 0.2938, 0.0539, 0.7718], ["O", 0.7604, 0.4484, 0.589], ["O", 0.9159, 0.3523, 0.6287], ["O", 0.6917, 0.0848, 0.6402], ["O", 0.8448, 0.4978, 0.7227], ["O", 0.596, 0.6649, 0.4444], ["O", 0.7643, 0.9121, 0.5231], ["Sc", 0.0215, 0.3044, 0.68], ["O", 0.1426, 0.3545, 0.3573], ["Sc", 0.9045, 0.6267, 0.5485], ["O", 0.164, 0.8847, 0.6197], ["O", 0.0575, 0.6707, 0.374], ["Sc", 0.7295, 0.2667, 0.5997], ["Hf", 0.4219, 0.8976, 0.4932], ["H", 0.5427, 0.9069, 0.2235], ["H", 0.8121, 0.8428, 0.3476], ["H", 0.9357, 0.7075, 0.2443], ["H", 0.9269, 0.9, 0.3123], ["H", 0.9849, 0.5063, 0.9171], ["H", 0.5824, 0.7885, 0.8577], ["H", 0.822, 0.1423, 0.8908], ["H", 0.8336, 0.932, 0.8612]]}, "structure_after_r2scan": {"lattice_angstrom": [[12.271, 0.0, 0.0], [-6.135, 10.627, 0.0], [0.0, 0.0, 26.374]], "sites_fractional": [["Mo", 0.1663, 0.5939, 0.0848], ["Te", 0.8329, 0.2634, 0.0174], ["Te", 0.8337, 0.2635, 0.1538], ["Mo", 0.3327, 0.9307, 0.0863], ["Te", 0.9995, 0.5975, 0.018], ["Te", 0.0016, 0.5963, 0.153], ["Mo", 0.1673, 0.0973, 0.0854], ["Te", 0.8337, 0.7634, 0.0172], ["Te", 0.834, 0.7661, 0.1535], ["Mo", 0.3343, 0.4304, 0.0855], ["Te", 0.0013, 0.0978, 0.0166], ["Te", 0.0002, 0.0972, 0.1533], ["Mo", 0.5014, 0.7649, 0.0859], ["Te", 0.1681, 0.4291, 0.0164], ["Te", 0.1672, 0.4285, 0.1535], ["Mo", 0.5011, 0.2648, 0.0859], ["Te", 0.1672, 0.9306, 0.0174], ["Te", 0.1666, 0.9314, 0.1545], ["Mo", 0.6672, 0.5976, 0.0861], ["Te", 0.3347, 0.2641, 0.0173], ["Te", 0.3339, 0.2638, 0.1539], ["Mo", 0.8342, 0.9314, 0.0847], ["Te", 0.5012, 0.5981, 0.0177], ["Te", 0.4999, 0.5976, 0.1543], ["Mo", 0.6665, 0.0966, 0.0857], ["Te", 0.3336, 0.7642, 0.0177], ["Te", 0.3305, 0.7602, 0.1526], ["Mo", 0.8325, 0.43, 0.0857], ["Te", 0.4995, 0.097, 0.0179], ["Te", 0.5005, 0.0978, 0.1542], ["Mo", 0.0009, 0.765, 0.0859], ["Te", 0.6667, 0.4312, 0.0176], ["Te", 0.6675, 0.4314, 0.1546], ["Mo", 0.0008, 0.2638, 0.0851], ["Te", 0.6666, 0.9309, 0.017], ["Te", 0.6693, 0.9313, 0.1536], ["O", 0.2107, 0.802, 0.2931], ["Sc", 0.9721, 0.8277, 0.6398], ["O", 0.2603, 0.9256, 0.8095], ["O", 0.6523, 0.111, 0.3284], ["O", 0.736, 0.0605, 0.4328], ["Sc", 0.023, 0.9381, 0.4027], ["O", 0.0902, 0.011, 0.4749], ["Hf", 0.9219, 0.2037, 0.796], ["Hf", 0.0524, 0.5582, 0.6241], ["O", 0.4069, 0.4543, 0.8086], ["N", 0.3457, 0.73, 0.5307], ["O", 0.4181, 0.1539, 0.6342], ["O", 0.7843, 0.586, 0.3796], ["O", 0.9808, 0.1954, 0.612], ["O", 0.6922, 0.8569, 0.7088], ["O", 0.4204, 0.507, 0.5159], ["O", 0.8061, 0.2162, 0.5385], ["O", 0.4048, 0.8491, 0.3489], ["Sc", 0.609, 0.4351, 0.5363], ["Hf", 0.9361, 0.67, 0.7611], ["Sc", 0.7091, 0.0146, 0.5688], ["O", 0.2363, 0.7082, 0.6375], ["Sc", 0.435, 0.6627, 0.4805], ["Hf", 0.7469, 0.316, 0.7435], ["O", 0.8694, 0.0306, 0.762], ["O", 0.9186, 0.6711, 0.2659], ["O", 0.0828, 0.5006, 0.6971], ["Hf", 0.4399, 0.3141, 0.665], ["Hf", 0.1494, 0.1918, 0.4943], ["O", 0.8466, 0.823, 0.434], ["Hf", 0.7375, 0.6261, 0.4494], ["O", 0.3449, 0.7177, 0.7395], ["Hf", 0.8326, 0.2254, 0.4623], ["O", 0.8791, 0.4657, 0.3196], ["Sc", 0.1299, 0.4086, 0.4249], ["O", 0.1148, 0.7564, 0.7219], ["Sc", 0.232, 0.8298, 0.3737], ["O", 0.4603, 0.3724, 0.5849], ["Hf", 0.4375, 0.7946, 0.5978], ["N", 0.6628, 0.8648, 0.3636], ["Sc", 0.1166, 0.1572, 0.6262], ["O", 0.039, 0.4998, 0.4418], ["Hf", 0.0272, 0.0265, 0.7341], ["O", 0.5936, 0.4418, 0.4596], ["O", 0.4404, 0.4872, 0.3803], ["O", 0.1715, 0.4514, 0.6208], ["O", 0.1862, 0.1115, 0.5637], ["O", 0.9874, 0.9943, 0.6587], ["Sc", 0.5522, 0.6714, 0.352], ["N", 0.724, 0.6317, 0.5284], ["O", 0.0966, 0.2137, 0.7099], ["Sc", 0.761, 0.5504, 0.3082], ["Hf", 0.163, 0.6387, 0.4919], ["O", 0.1619, 0.1202, 0.7895], ["O", 0.6305, 0.8335, 0.6056], ["O", 0.8127, 0.8637, 0.8441], ["Sc", 0.7434, 0.0471, 0.7027], ["Sc", 0.5676, 0.4747, 0.767], ["O", 0.2713, 0.5649, 0.451], ["Sc", 0.2039, 0.2451, 0.3609], ["O", 0.3259, 0.0097, 0.5125], ["O", 0.8755, 0.2299, 0.7211], ["Sc", 0.7308, 0.2912, 0.3386], ["O", 0.4937, 0.9006, 0.2429], ["O", 0.5556, 0.6436, 0.7449], ["O", 0.0934, 0.7523, 0.5183], ["Hf", 0.6008, 0.6868, 0.6698], ["O", 0.3456, 0.2324, 0.488], ["Hf", 0.714, 0.8756, 0.44], ["O", 0.9215, 0.8322, 0.744], ["N", 0.9457, 0.8335, 0.5651], ["O", 0.383, 0.2679, 0.7386], ["Sc", 0.9138, 0.5276, 0.4033], ["N", 0.0513, 0.5161, 0.5493], ["Sc", 0.7629, 0.7898, 0.5632], ["O", 0.9486, 0.6437, 0.6287], ["O", 0.2638, 0.7958, 0.4455], ["O", 0.4053, 0.6411, 0.3067], ["O", 0.8772, 0.3438, 0.8019], ["O", 0.0532, 0.092, 0.3735], ["N", 0.0072, 0.2569, 0.4796], ["Hf", 0.3972, 0.6107, 0.7901], ["O", 0.6668, 0.3127, 0.6673], ["Hf", 0.3394, 0.452, 0.5871], ["O", 0.2466, 0.6081, 0.8258], ["O", 0.4729, 0.0399, 0.4266], ["O", 0.8759, 0.5876, 0.4692], ["Sc", 0.5315, 0.0962, 0.6716], ["Hf", 0.4746, 0.3885, 0.3286], ["O", 0.0955, 0.3347, 0.8078], ["Hf", 0.1236, 0.9223, 0.5382], ["Hf", 0.0168, 0.333, 0.5579], ["Sc", 0.4184, 0.4038, 0.4493], ["O", 0.8445, 0.1191, 0.8605], ["O", 0.2037, 0.9702, 0.3928], ["Sc", 0.0513, 0.6275, 0.295], ["O", 0.8917, 0.8693, 0.3296], ["Hf", 0.7402, 0.795, 0.7777], ["O", 0.7483, 0.631, 0.7832], ["Hf", 0.2724, 0.5865, 0.6841], ["N", 0.4247, 0.6225, 0.6329], ["O", 0.526, 0.8502, 0.4509], ["O", 0.0224, 0.4579, 0.9037], ["Hf", 0.7522, 0.5204, 0.6552], ["Sc", 0.2538, 0.4744, 0.2942], ["O", 0.6209, 0.3587, 0.3154], ["O", 0.7984, 0.3245, 0.4101], ["Sc", 0.2437, 0.3127, 0.7699], ["O", 0.6434, 0.1205, 0.7343], ["Hf", 0.0559, 0.4871, 0.8317], ["O", 0.1727, 0.9934, 0.7107], ["O", 0.5647, 0.7615, 0.8207], ["O", 0.5379, 0.9602, 0.5495], ["O", 0.286, 0.3162, 0.6447], ["O", 0.2905, 0.4765, 0.7338], ["O", 0.1818, 0.3204, 0.5498], ["Hf", 0.5788, 0.9729, 0.3772], ["Hf", 0.2513, 0.8804, 0.6724], ["O", 0.5811, 0.2508, 0.5467], ["O", 0.7661, 0.7039, 0.6409], ["O", 0.3791, 0.2475, 0.3819], ["O", 0.1837, 0.5821, 0.2703], ["N", 0.5829, 0.4941, 0.6823], ["O", 0.6058, 0.5703, 0.3063], ["Sc", 0.2194, 0.7554, 0.7876], ["O", 0.3865, 0.014, 0.7201], ["O", 0.6298, 0.3501, 0.7766], ["O", 0.224, 0.3074, 0.4342], ["Sc", 0.3957, 0.1716, 0.5573], ["O", 0.3132, 0.3397, 0.2934], ["Hf", 0.35, 0.7659, 0.2814], ["Sc", 0.3489, 0.1039, 0.4332], ["N", 0.0328, 0.6332, 0.8118], ["O", 0.4254, 0.9221, 0.6414], ["Hf", 0.2934, 0.0686, 0.7673], ["O", 0.7586, 0.4636, 0.5834], ["O", 0.9156, 0.3671, 0.6236], ["O", 0.6919, 0.1006, 0.6348], ["O", 0.8464, 0.5128, 0.7179], ["O", 0.5951, 0.6801, 0.4382], ["O", 0.7589, 0.9241, 0.5172], ["Sc", 0.0218, 0.3188, 0.6751], ["O", 0.1467, 0.3771, 0.3507], ["Sc", 0.9033, 0.6406, 0.543], ["O", 0.1616, 0.9, 0.6147], ["O", 0.0628, 0.6753, 0.3681], ["Sc", 0.7296, 0.2821, 0.5943], ["Hf", 0.4183, 0.9118, 0.4877], ["H", 0.5635, 0.9701, 0.2601], ["H", 0.8106, 0.8648, 0.3398], ["H", 0.937, 0.7561, 0.2596], ["H", 0.9347, 0.9499, 0.3127], ["H", 0.9902, 0.5003, 0.9244], ["H", 0.5836, 0.802, 0.8533], ["H", 0.8359, 0.1543, 0.8918], ["H", 0.8324, 0.9454, 0.857]]}, "definitions": "The barrier for holes is the channel's valence edge less the insulator's, and that for electrons is the insulator's conduction edge less the channel's. By our own rule, the glass's valence edge passes over one filled level for every 20 anions, which in oxides usually puts it 0.2 to 0.7 eV under the highest, and with nitrogen can put it further. Its conduction edge passes over up to as many empty levels that are spread over fewer than ten atoms.", "run_times": ["r²SCAN and HSE06 on the channel in our DFT code, 2 runs (3 to 12 atoms): 17 to 235 s each on 16 vCPUs (AMD EPYC, Intel Xeon).", "melt, quench and vibrations of the glass with PET-MAD, 6 runs (101 atoms): 1,598 to 2,360 s each on 4 vCPUs (AMD EPYC).", "r²SCAN relaxation of the glass in our DFT code, 6 runs (101 atoms): 128 to 354 s each on 16 vCPUs (AMD EPYC, Intel Xeon).", "levels of the glass in our DFT code, once with HSE06 and twice with dielectric-dependent PBE0, 6 runs (101 atoms): 364 to 923 s each on 16 vCPUs (AMD EPYC, Intel Xeon).", "melt and quench of the film with PET-MAD, 16 runs (156 atoms): 2,751 to 3,419 s each on 4 vCPUs (AMD EPYC).", "relaxation of the sheet on the film with PET-MAD and D3, 16 runs (192 atoms): 539 to 906 s each on 4 vCPUs (AMD EPYC).", "r²SCAN+rVV10 relaxation of the stack in our DFT code, 16 runs (192 atoms): 168 to 335 s each on 16 vCPUs (AMD EPYC, Intel Xeon)."]}